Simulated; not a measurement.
{"series": "dissociative adsorption, as the site's atoms change (reaction: SiHCl₃(g) → SiHCl₂* + Cl*; crystal: Si; face: (001)-2×1; cover of the other sites: H; site: the two atoms of one dimer)", "what_changes": "the site's atoms", "about": "These values are gathered from the members' own records, and the series may have further members that aren't given here. A pair of members is compared in the methods that have both. The methods disagree on it if two put it in opposite orders, each by more than any stated margin, and it's otherwise too close to tell if one is within that margin. Signs are counted likewise. A percentage is null where the mean size is within the margin. Agreement between methods doesn't show that they're right.", "quantities": [{"quantity": "the barrier from the lowest earlier minimum on the surface to the saddle, in eV", "methods_and_checks": [{"for": ["at the two atoms of one dimer (bare Ge and bare Ge)", "at the two atoms of one dimer (bare Si and bare C)", "at the two atoms of one dimer (bare Si and bare Ge)"], "about": "Plane-wave PAW DFT on slabs in the DFT code, with no zero-point terms. A learned potential proposed the structures, r²SCAN+rVV10 converged them, and any other method is a single point on those. This sort of step missed our check against measurements. Against 3 measured activation energies of hydrides' and HCl's sticking on Si(001) and Ge(001), with zero-point terms added and the lowest of our mechanisms for each, r²SCAN+rVV10 was off by 0.33 eV on average (98% of their mean size), and too low in each. On the same structures the error was 0.26 eV (77%) in HSE06-D3(BJ), 0.21 eV (62%) in rev-vdW-DF2, 0.19 eV (57%) in RPBE. An apparent activation energy of sticking is only a rough measure of the saddle's energy from the gas. RPBE has no dispersion term, so can put a state that dispersion binds, as it does a large adsorbed molecule, far too high. The methods' agreement is therefore also counted without it."}, {"for": ["at the two atoms of one dimer (bare Si and bare As)", "at the two atoms of one dimer (bare Si and bare Ga)", "at the two atoms of one dimer (bare Si and bare P)", "at the two atoms of one dimer (bare Si and bare Sb)", "at the two atoms of one dimer (bare Si and bare Si)", "at the two atoms of one dimer (bare Si and bare Sn)"], "about": "Plane-wave PAW DFT on slabs in the DFT code, with no zero-point terms. A learned potential proposed the structures, r²SCAN+rVV10 converged them, and any other method is a single point on those. This sort of step missed our check against measurements. Against 3 measured activation energies of hydrides' and HCl's sticking on Si(001) and Ge(001), with zero-point terms added and the lowest of our mechanisms for each, r²SCAN+rVV10 was off by 0.33 eV on average (98% of their mean size), and too low in each. On the same structures the error was 0.26 eV (77%) in HSE06-D3(BJ), 0.21 eV (62%) in rev-vdW-DF2, 0.19 eV (57%) in RPBE. An apparent activation energy of sticking is only a rough measure of the saddle's energy from the gas. RPBE has no dispersion term, so can put a state that dispersion binds, as it does a large adsorbed molecule, far too high. The methods' agreement is therefore also counted without it. A value “on a cluster” is a hybrid's on the slab, corrected to the named method on a cluster that is cut from it, and so isn't independent of that hybrid's."}], "members": [{"member": "at the two atoms of one dimer (bare Ge and bare Ge)", "r²SCAN+rVV10": 0.36, "HSE06-D3(BJ)": 0.36, "rev-vdW-DF2": 0.41, "RPBE": 0.5, "ωB97M-V": 0.46}, {"member": "at the two atoms of one dimer (bare Si and bare As)", "r²SCAN+rVV10": 0.94, "HSE06-D3(BJ)": 0.88, "rev-vdW-DF2": 0.87, "RPBE": 1.17, "ωB97M-V on a cluster": 1.03}, {"member": "at the two atoms of one dimer (bare Si and bare C)", "r²SCAN+rVV10": 0.26, "HSE06-D3(BJ)": 0.14, "rev-vdW-DF2": 0.24, "RPBE": 0.41, "ωB97M-V": 0.22}, {"member": "at the two atoms of one dimer (bare Si and bare Ga)", "r²SCAN+rVV10": 0.5, "HSE06-D3(BJ)": 0.5, "rev-vdW-DF2": 0.4, "RPBE": 0.58, "ωB97M-V on a cluster": 0.64}, {"member": "at the two atoms of one dimer (bare Si and bare Ge)", "r²SCAN+rVV10": 0.23, "HSE06-D3(BJ)": 0.21, "rev-vdW-DF2": 0.27, "RPBE": 0.35, "ωB97M-V": 0.28}, {"member": "at the two atoms of one dimer (bare Si and bare P)", "r²SCAN+rVV10": 0.6, "HSE06-D3(BJ)": 0.53, "rev-vdW-DF2": 0.54, "RPBE": 0.9, "ωB97M-V on a cluster": 0.68}, {"member": "at the two atoms of one dimer (bare Si and bare Sb)", "note": "Other bonds changed too, so its value isn't this step's."}, {"member": "at the two atoms of one dimer (bare Si and bare Si)", "r²SCAN+rVV10": 0.18, "HSE06-D3(BJ)": 0.14, "rev-vdW-DF2": 0.19, "RPBE": 0.27, "ωB97M-V on a cluster": 0.2}, {"member": "at the two atoms of one dimer (bare Si and bare Sn)", "r²SCAN+rVV10": 0.43, "HSE06-D3(BJ)": 0.48, "rev-vdW-DF2": 0.48, "RPBE": 0.53, "ωB97M-V on a cluster": 0.57}], "agreement": {"margin": 0.03, "all methods but RPBE and ωB97M-V on a cluster": {"on_each_member's_sign": {"agree": 8, "disagree": 0}, "on_each_pair's_order": {"agree": 23, "disagree": 1, "too_close_to_tell": 4}}, "all methods": {"on_each_member's_sign": {"agree": 8, "disagree": 0}, "on_each_pair's_order": {"agree": 22, "disagree": 2, "too_close_to_tell": 4}}, "HSE06-D3(BJ) against r²SCAN+rVV10": {"on_each_member's_sign": {"agree": 8, "disagree": 0}, "on_each_pair's_order": {"agree": 24, "disagree": 0, "too_close_to_tell": 4}, "mean_difference": -0.0325, "mean_absolute_difference_as_percent_of_the_mean_size": 10.3, "mean_absolute_difference_in_changes_between_members_as_percent_of_their_mean_size": 21.9}, "rev-vdW-DF2 against r²SCAN+rVV10": {"on_each_member's_sign": {"agree": 8, "disagree": 0}, "on_each_pair's_order": {"agree": 25, "disagree": 1, "too_close_to_tell": 2}, "mean_difference": -0.0125, "mean_absolute_difference_as_percent_of_the_mean_size": 11.4, "mean_absolute_difference_in_changes_between_members_as_percent_of_their_mean_size": 24.9}, "ωB97M-V against r²SCAN+rVV10": {"on_each_member's_sign": {"agree": 3, "disagree": 0}, "on_each_pair's_order": {"agree": 2, "disagree": 0, "too_close_to_tell": 1}, "mean_difference": 0.0367, "mean_absolute_difference_as_percent_of_the_mean_size": 22.4, "mean_absolute_difference_in_changes_between_members_as_percent_of_their_mean_size": 107.7}, "RPBE against r²SCAN+rVV10": {"on_each_member's_sign": {"agree": 8, "disagree": 0}, "on_each_pair's_order": {"agree": 26, "disagree": 0, "too_close_to_tell": 2}, "mean_difference": 0.151, "mean_absolute_difference_as_percent_of_the_mean_size": 34.6, "mean_absolute_difference_in_changes_between_members_as_percent_of_their_mean_size": 30.3}, "ωB97M-V on a cluster against r²SCAN+rVV10": {"on_each_member's_sign": {"agree": 5, "disagree": 0}, "on_each_pair's_order": {"agree": 10, "disagree": 0}, "mean_difference": 0.094, "mean_absolute_difference_as_percent_of_the_mean_size": 17.7, "mean_absolute_difference_in_changes_between_members_as_percent_of_their_mean_size": 17.8}}}, {"quantity": "the largest rise on the whole way from the reactants to the products, any desorption included, in eV", "methods_and_checks": [{"for": ["at the two atoms of one dimer (bare Ge and bare Ge)", "at the two atoms of one dimer (bare Si and bare C)", "at the two atoms of one dimer (bare Si and bare Ge)"], "about": "Plane-wave PAW DFT on slabs in the DFT code, with no zero-point terms. A learned potential proposed the structures, r²SCAN+rVV10 converged them, and any other method is a single point on those. This sort of step missed our check against measurements. Against 3 measured activation energies of hydrides' and HCl's sticking on Si(001) and Ge(001), with zero-point terms added and the lowest of our mechanisms for each, r²SCAN+rVV10 was off by 0.33 eV on average (98% of their mean size), and too low in each. On the same structures the error was 0.26 eV (77%) in HSE06-D3(BJ), 0.21 eV (62%) in rev-vdW-DF2, 0.19 eV (57%) in RPBE. An apparent activation energy of sticking is only a rough measure of the saddle's energy from the gas. RPBE has no dispersion term, so can put a state that dispersion binds, as it does a large adsorbed molecule, far too high. The methods' agreement is therefore also counted without it."}, {"for": ["at the two atoms of one dimer (bare Si and bare As)", "at the two atoms of one dimer (bare Si and bare Ga)", "at the two atoms of one dimer (bare Si and bare P)", "at the two atoms of one dimer (bare Si and bare Sb)", "at the two atoms of one dimer (bare Si and bare Si)", "at the two atoms of one dimer (bare Si and bare Sn)"], "about": "Plane-wave PAW DFT on slabs in the DFT code, with no zero-point terms. A learned potential proposed the structures, r²SCAN+rVV10 converged them, and any other method is a single point on those. This sort of step missed our check against measurements. Against 3 measured activation energies of hydrides' and HCl's sticking on Si(001) and Ge(001), with zero-point terms added and the lowest of our mechanisms for each, r²SCAN+rVV10 was off by 0.33 eV on average (98% of their mean size), and too low in each. On the same structures the error was 0.26 eV (77%) in HSE06-D3(BJ), 0.21 eV (62%) in rev-vdW-DF2, 0.19 eV (57%) in RPBE. An apparent activation energy of sticking is only a rough measure of the saddle's energy from the gas. RPBE has no dispersion term, so can put a state that dispersion binds, as it does a large adsorbed molecule, far too high. The methods' agreement is therefore also counted without it. A value “on a cluster” is a hybrid's on the slab, corrected to the named method on a cluster that is cut from it, and so isn't independent of that hybrid's."}], "members": [{"member": "at the two atoms of one dimer (bare Ge and bare Ge)", "r²SCAN+rVV10": 0.36, "HSE06-D3(BJ)": 0.36, "rev-vdW-DF2": 0.41, "RPBE": 0.65, "ωB97M-V": 0.46}, {"member": "at the two atoms of one dimer (bare Si and bare As)", "r²SCAN+rVV10": 0.94, "HSE06-D3(BJ)": 0.88, "rev-vdW-DF2": 0.87, "RPBE": 1.4, "ωB97M-V on a cluster": 1.03}, {"member": "at the two atoms of one dimer (bare Si and bare C)", "r²SCAN+rVV10": 0.26, "HSE06-D3(BJ)": 0.14, "rev-vdW-DF2": 0.24, "RPBE": 0.65, "ωB97M-V": 0.22}, {"member": "at the two atoms of one dimer (bare Si and bare Ga)", "r²SCAN+rVV10": 0.5, "HSE06-D3(BJ)": 0.5, "rev-vdW-DF2": 0.4, "RPBE": 0.71, "ωB97M-V on a cluster": 0.64}, {"member": "at the two atoms of one dimer (bare Si and bare Ge)", "r²SCAN+rVV10": 0.23, "HSE06-D3(BJ)": 0.21, "rev-vdW-DF2": 0.27, "RPBE": 0.51, "ωB97M-V": 0.28}, {"member": "at the two atoms of one dimer (bare Si and bare P)", "r²SCAN+rVV10": 0.6, "HSE06-D3(BJ)": 0.53, "rev-vdW-DF2": 0.54, "RPBE": 1.17, "ωB97M-V on a cluster": 0.68}, {"member": "at the two atoms of one dimer (bare Si and bare Sb)", "note": "Other bonds changed too, so its value isn't this step's."}, {"member": "at the two atoms of one dimer (bare Si and bare Si)", "r²SCAN+rVV10": 0.18, "HSE06-D3(BJ)": 0.14, "rev-vdW-DF2": 0.19, "RPBE": 0.43, "ωB97M-V on a cluster": 0.2}, {"member": "at the two atoms of one dimer (bare Si and bare Sn)", "r²SCAN+rVV10": 0.43, "HSE06-D3(BJ)": 0.48, "rev-vdW-DF2": 0.48, "RPBE": 0.71, "ωB97M-V on a cluster": 0.57}], "agreement": {"margin": 0.03, "all methods but RPBE and ωB97M-V on a cluster": {"on_each_member's_sign": {"agree": 8, "disagree": 0}, "on_each_pair's_order": {"agree": 23, "disagree": 1, "too_close_to_tell": 4}}, "all methods": {"on_each_member's_sign": {"agree": 8, "disagree": 0}, "on_each_pair's_order": {"agree": 22, "disagree": 2, "too_close_to_tell": 4}}, "HSE06-D3(BJ) against r²SCAN+rVV10": {"on_each_member's_sign": {"agree": 8, "disagree": 0}, "on_each_pair's_order": {"agree": 24, "disagree": 0, "too_close_to_tell": 4}, "mean_difference": -0.0325, "mean_absolute_difference_as_percent_of_the_mean_size": 10.3, "mean_absolute_difference_in_changes_between_members_as_percent_of_their_mean_size": 21.9}, "rev-vdW-DF2 against r²SCAN+rVV10": {"on_each_member's_sign": {"agree": 8, "disagree": 0}, "on_each_pair's_order": {"agree": 25, "disagree": 1, "too_close_to_tell": 2}, "mean_difference": -0.0125, "mean_absolute_difference_as_percent_of_the_mean_size": 11.4, "mean_absolute_difference_in_changes_between_members_as_percent_of_their_mean_size": 24.9}, "ωB97M-V against r²SCAN+rVV10": {"on_each_member's_sign": {"agree": 3, "disagree": 0}, "on_each_pair's_order": {"agree": 2, "disagree": 0, "too_close_to_tell": 1}, "mean_difference": 0.0367, "mean_absolute_difference_as_percent_of_the_mean_size": 22.4, "mean_absolute_difference_in_changes_between_members_as_percent_of_their_mean_size": 107.7}, "RPBE against r²SCAN+rVV10": {"on_each_member's_sign": {"agree": 8, "disagree": 0}, "on_each_pair's_order": {"agree": 25, "disagree": 0, "too_close_to_tell": 3}, "mean_difference": 0.341, "mean_absolute_difference_as_percent_of_the_mean_size": 78.0, "mean_absolute_difference_in_changes_between_members_as_percent_of_their_mean_size": 49.1}, "ωB97M-V on a cluster against r²SCAN+rVV10": {"on_each_member's_sign": {"agree": 5, "disagree": 0}, "on_each_pair's_order": {"agree": 10, "disagree": 0}, "mean_difference": 0.094, "mean_absolute_difference_as_percent_of_the_mean_size": 17.7, "mean_absolute_difference_in_changes_between_members_as_percent_of_their_mean_size": 17.8}}}, {"quantity": "the saddle's energy from the gas, in eV", "methods_and_checks": [{"for": ["at the two atoms of one dimer (bare Ge and bare Ge)", "at the two atoms of one dimer (bare Si and bare C)", "at the two atoms of one dimer (bare Si and bare Ge)"], "about": "Plane-wave PAW DFT on slabs in the DFT code, with no zero-point terms. A learned potential proposed the structures, r²SCAN+rVV10 converged them, and any other method is a single point on those. This sort of step missed our check against measurements. Against 3 measured activation energies of hydrides' and HCl's sticking on Si(001) and Ge(001), with zero-point terms added and the lowest of our mechanisms for each, r²SCAN+rVV10 was off by 0.33 eV on average (98% of their mean size), and too low in each. On the same structures the error was 0.26 eV (77%) in HSE06-D3(BJ), 0.21 eV (62%) in rev-vdW-DF2, 0.19 eV (57%) in RPBE. An apparent activation energy of sticking is only a rough measure of the saddle's energy from the gas. RPBE has no dispersion term, so can put a state that dispersion binds, as it does a large adsorbed molecule, far too high. The methods' agreement is therefore also counted without it."}, {"for": ["at the two atoms of one dimer (bare Si and bare As)", "at the two atoms of one dimer (bare Si and bare Ga)", "at the two atoms of one dimer (bare Si and bare P)", "at the two atoms of one dimer (bare Si and bare Sb)", "at the two atoms of one dimer (bare Si and bare Si)", "at the two atoms of one dimer (bare Si and bare Sn)"], "about": "Plane-wave PAW DFT on slabs in the DFT code, with no zero-point terms. A learned potential proposed the structures, r²SCAN+rVV10 converged them, and any other method is a single point on those. This sort of step missed our check against measurements. Against 3 measured activation energies of hydrides' and HCl's sticking on Si(001) and Ge(001), with zero-point terms added and the lowest of our mechanisms for each, r²SCAN+rVV10 was off by 0.33 eV on average (98% of their mean size), and too low in each. On the same structures the error was 0.26 eV (77%) in HSE06-D3(BJ), 0.21 eV (62%) in rev-vdW-DF2, 0.19 eV (57%) in RPBE. An apparent activation energy of sticking is only a rough measure of the saddle's energy from the gas. RPBE has no dispersion term, so can put a state that dispersion binds, as it does a large adsorbed molecule, far too high. The methods' agreement is therefore also counted without it. A value “on a cluster” is a hybrid's on the slab, corrected to the named method on a cluster that is cut from it, and so isn't independent of that hybrid's."}], "members": [{"member": "at the two atoms of one dimer (bare Ge and bare Ge)", "r²SCAN+rVV10": -0.04, "HSE06-D3(BJ)": -0.18, "rev-vdW-DF2": 0.02, "RPBE": 0.65, "ωB97M-V": -0.06}, {"member": "at the two atoms of one dimer (bare Si and bare As)", "r²SCAN+rVV10": 0.61, "HSE06-D3(BJ)": 0.37, "rev-vdW-DF2": 0.53, "RPBE": 1.4, "ωB97M-V on a cluster": 0.56}, {"member": "at the two atoms of one dimer (bare Si and bare C)", "r²SCAN+rVV10": -0.13, "HSE06-D3(BJ)": -0.42, "rev-vdW-DF2": -0.16, "RPBE": 0.65, "ωB97M-V": -0.29}, {"member": "at the two atoms of one dimer (bare Si and bare Ga)", "r²SCAN+rVV10": 0.06, "HSE06-D3(BJ)": -0.08, "rev-vdW-DF2": -0.01, "RPBE": 0.71, "ωB97M-V on a cluster": 0.12}, {"member": "at the two atoms of one dimer (bare Si and bare Ge)", "r²SCAN+rVV10": -0.17, "HSE06-D3(BJ)": -0.33, "rev-vdW-DF2": -0.12, "RPBE": 0.51, "ωB97M-V": -0.25}, {"member": "at the two atoms of one dimer (bare Si and bare P)", "r²SCAN+rVV10": 0.24, "HSE06-D3(BJ)": -0.02, "rev-vdW-DF2": 0.17, "RPBE": 1.17, "ωB97M-V on a cluster": 0.19}, {"member": "at the two atoms of one dimer (bare Si and bare Sb)", "note": "Other bonds changed too, so its value isn't this step's."}, {"member": "at the two atoms of one dimer (bare Si and bare Si)", "r²SCAN+rVV10": -0.18, "HSE06-D3(BJ)": -0.39, "rev-vdW-DF2": -0.19, "RPBE": 0.43, "ωB97M-V on a cluster": -0.29}, {"member": "at the two atoms of one dimer (bare Si and bare Sn)", "r²SCAN+rVV10": 0.03, "HSE06-D3(BJ)": -0.07, "rev-vdW-DF2": 0.09, "RPBE": 0.71, "ωB97M-V on a cluster": 0.03}], "agreement": {"margin": 0.03, "all methods but RPBE and ωB97M-V on a cluster": {"on_each_member's_sign": {"agree": 4, "disagree": 2, "too_close_to_tell": 2}, "on_each_pair's_order": {"agree": 23, "disagree": 1, "too_close_to_tell": 4}}, "all methods": {"on_each_member's_sign": {"agree": 1, "disagree": 6, "too_close_to_tell": 1}, "on_each_pair's_order": {"agree": 22, "disagree": 2, "too_close_to_tell": 4}}, "HSE06-D3(BJ) against r²SCAN+rVV10": {"on_each_member's_sign": {"agree": 5, "disagree": 1, "too_close_to_tell": 2}, "on_each_pair's_order": {"agree": 24, "disagree": 1, "too_close_to_tell": 3}, "mean_difference": -0.193, "mean_absolute_difference_as_percent_of_the_mean_size": 105.5, "mean_absolute_difference_in_changes_between_members_as_percent_of_their_mean_size": 27.7}, "rev-vdW-DF2 against r²SCAN+rVV10": {"on_each_member's_sign": {"agree": 5, "disagree": 0, "too_close_to_tell": 3}, "on_each_pair's_order": {"agree": 23, "disagree": 1, "too_close_to_tell": 4}, "mean_difference": -0.0112, "mean_absolute_difference_as_percent_of_the_mean_size": 29.5, "mean_absolute_difference_in_changes_between_members_as_percent_of_their_mean_size": 24.5}, "ωB97M-V against r²SCAN+rVV10": {"on_each_member's_sign": {"agree": 3, "disagree": 0}, "on_each_pair's_order": {"agree": 2, "disagree": 1}, "mean_difference": -0.0867, "mean_absolute_difference_as_percent_of_the_mean_size": 76.5, "mean_absolute_difference_in_changes_between_members_as_percent_of_their_mean_size": 107.7}, "RPBE against r²SCAN+rVV10": {"on_each_member's_sign": {"agree": 3, "disagree": 4, "too_close_to_tell": 1}, "on_each_pair's_order": {"agree": 25, "disagree": 0, "too_close_to_tell": 3}, "mean_difference": 0.726, "mean_absolute_difference_as_percent_of_the_mean_size": 397.9, "mean_absolute_difference_in_changes_between_members_as_percent_of_their_mean_size": 39.5}, "ωB97M-V on a cluster against r²SCAN+rVV10": {"on_each_member's_sign": {"agree": 4, "disagree": 0, "too_close_to_tell": 1}, "on_each_pair's_order": {"agree": 9, "disagree": 0, "too_close_to_tell": 1}, "mean_difference": -0.03, "mean_absolute_difference_as_percent_of_the_mean_size": 24.1, "mean_absolute_difference_in_changes_between_members_as_percent_of_their_mean_size": 21.8}}}, {"quantity": "the adsorption energy, in eV", "methods_and_checks": [{"for": ["at the two atoms of one dimer (bare Ge and bare Ge)", "at the two atoms of one dimer (bare Si and bare C)", "at the two atoms of one dimer (bare Si and bare Ge)"], "about": "Plane-wave PAW DFT on slabs in the DFT code, with no zero-point terms. A learned potential proposed the structures, r²SCAN+rVV10 converged them, and any other method is a single point on those. This sort of step missed our check against measurements. Against 3 measured activation energies of hydrides' and HCl's sticking on Si(001) and Ge(001), with zero-point terms added and the lowest of our mechanisms for each, r²SCAN+rVV10 was off by 0.33 eV on average (98% of their mean size), and too low in each. On the same structures the error was 0.26 eV (77%) in HSE06-D3(BJ), 0.21 eV (62%) in rev-vdW-DF2, 0.19 eV (57%) in RPBE. An apparent activation energy of sticking is only a rough measure of the saddle's energy from the gas. RPBE has no dispersion term, so can put a state that dispersion binds, as it does a large adsorbed molecule, far too high. The methods' agreement is therefore also counted without it."}, {"for": ["at the two atoms of one dimer (bare Si and bare As)", "at the two atoms of one dimer (bare Si and bare Ga)", "at the two atoms of one dimer (bare Si and bare P)", "at the two atoms of one dimer (bare Si and bare Si)", "at the two atoms of one dimer (bare Si and bare Sn)"], "about": "Plane-wave PAW DFT on slabs in the DFT code, with no zero-point terms. A learned potential proposed the structures, r²SCAN+rVV10 converged them, and any other method is a single point on those. This sort of step missed our check against measurements. Against 3 measured activation energies of hydrides' and HCl's sticking on Si(001) and Ge(001), with zero-point terms added and the lowest of our mechanisms for each, r²SCAN+rVV10 was off by 0.33 eV on average (98% of their mean size), and too low in each. On the same structures the error was 0.26 eV (77%) in HSE06-D3(BJ), 0.21 eV (62%) in rev-vdW-DF2, 0.19 eV (57%) in RPBE. An apparent activation energy of sticking is only a rough measure of the saddle's energy from the gas. RPBE has no dispersion term, so can put a state that dispersion binds, as it does a large adsorbed molecule, far too high. The methods' agreement is therefore also counted without it. A value “on a cluster” is a hybrid's on the slab, corrected to the named method on a cluster that is cut from it, and so isn't independent of that hybrid's."}], "members": [{"member": "at the two atoms of one dimer (bare Ge and bare Ge)", "r²SCAN+rVV10": -0.4, "HSE06-D3(BJ)": -0.54, "rev-vdW-DF2": -0.39, "RPBE": 0.15, "ωB97M-V": -0.52}, {"member": "at the two atoms of one dimer (bare Si and bare As)", "r²SCAN+rVV10": -0.33, "HSE06-D3(BJ)": -0.5, "rev-vdW-DF2": -0.33, "RPBE": 0.23, "ωB97M-V on a cluster": -0.46}, {"member": "at the two atoms of one dimer (bare Si and bare C)", "r²SCAN+rVV10": -0.39, "HSE06-D3(BJ)": -0.56, "rev-vdW-DF2": -0.39, "RPBE": 0.24, "ωB97M-V": -0.51}, {"member": "at the two atoms of one dimer (bare Si and bare Ga)", "r²SCAN+rVV10": -0.45, "HSE06-D3(BJ)": -0.58, "rev-vdW-DF2": -0.41, "RPBE": 0.13, "ωB97M-V on a cluster": -0.52}, {"member": "at the two atoms of one dimer (bare Si and bare Ge)", "r²SCAN+rVV10": -0.39, "HSE06-D3(BJ)": -0.54, "rev-vdW-DF2": -0.39, "RPBE": 0.16, "ωB97M-V": -0.52}, {"member": "at the two atoms of one dimer (bare Si and bare P)", "r²SCAN+rVV10": -0.36, "HSE06-D3(BJ)": -0.54, "rev-vdW-DF2": -0.37, "RPBE": 0.26, "ωB97M-V on a cluster": -0.5}, {"member": "at the two atoms of one dimer (bare Si and bare Si)", "r²SCAN+rVV10": -0.36, "HSE06-D3(BJ)": -0.52, "rev-vdW-DF2": -0.38, "RPBE": 0.15, "ωB97M-V on a cluster": -0.5}, {"member": "at the two atoms of one dimer (bare Si and bare Sn)", "r²SCAN+rVV10": -0.4, "HSE06-D3(BJ)": -0.55, "rev-vdW-DF2": -0.4, "RPBE": 0.17, "ωB97M-V on a cluster": -0.54}], "agreement": {"margin": 0.03, "all methods but RPBE and ωB97M-V on a cluster": {"on_each_member's_sign": {"agree": 8, "disagree": 0}, "on_each_pair's_order": {"agree": 6, "disagree": 0, "too_close_to_tell": 22}}, "all methods": {"on_each_member's_sign": {"agree": 0, "disagree": 8}, "on_each_pair's_order": {"agree": 4, "disagree": 1, "too_close_to_tell": 23}}, "HSE06-D3(BJ) against r²SCAN+rVV10": {"on_each_member's_sign": {"agree": 8, "disagree": 0}, "on_each_pair's_order": {"agree": 9, "disagree": 0, "too_close_to_tell": 19}, "mean_difference": -0.156, "mean_absolute_difference_as_percent_of_the_mean_size": 40.6, "mean_absolute_difference_in_changes_between_members_as_percent_of_their_mean_size": 49.1}, "rev-vdW-DF2 against r²SCAN+rVV10": {"on_each_member's_sign": {"agree": 8, "disagree": 0}, "on_each_pair's_order": {"agree": 6, "disagree": 0, "too_close_to_tell": 22}, "mean_difference": 0.0025, "mean_absolute_difference_as_percent_of_the_mean_size": 2.6, "mean_absolute_difference_in_changes_between_members_as_percent_of_their_mean_size": 44.8}, "ωB97M-V against r²SCAN+rVV10": {"on_each_member's_sign": {"agree": 3, "disagree": 0}, "on_each_pair's_order": {"agree": 0, "disagree": 0, "too_close_to_tell": 3}, "mean_difference": -0.123, "mean_absolute_difference_as_percent_of_the_mean_size": 31.4, "mean_absolute_difference_in_changes_between_members_as_percent_of_their_mean_size": null}, "RPBE against r²SCAN+rVV10": {"on_each_member's_sign": {"agree": 0, "disagree": 8}, "on_each_pair's_order": {"agree": 9, "disagree": 0, "too_close_to_tell": 19}, "mean_difference": 0.571, "mean_absolute_difference_as_percent_of_the_mean_size": 148.4, "mean_absolute_difference_in_changes_between_members_as_percent_of_their_mean_size": 111.2}, "ωB97M-V on a cluster against r²SCAN+rVV10": {"on_each_member's_sign": {"agree": 5, "disagree": 0}, "on_each_pair's_order": {"agree": 4, "disagree": 0, "too_close_to_tell": 6}, "mean_difference": -0.124, "mean_absolute_difference_as_percent_of_the_mean_size": 32.6, "mean_absolute_difference_in_changes_between_members_as_percent_of_their_mean_size": 53.6}}}, {"quantity": "the reaction energy, in eV", "methods_and_checks": [{"for": ["at the two atoms of one dimer (bare Ge and bare Ge)", "at the two atoms of one dimer (bare Si and bare C)", "at the two atoms of one dimer (bare Si and bare Ge)"], "about": "Plane-wave PAW DFT on slabs in the DFT code, with no zero-point terms. A learned potential proposed the structures, r²SCAN+rVV10 converged them, and any other method is a single point on those. This sort of step missed our check against measurements. Against 3 measured activation energies of hydrides' and HCl's sticking on Si(001) and Ge(001), with zero-point terms added and the lowest of our mechanisms for each, r²SCAN+rVV10 was off by 0.33 eV on average (98% of their mean size), and too low in each. On the same structures the error was 0.26 eV (77%) in HSE06-D3(BJ), 0.21 eV (62%) in rev-vdW-DF2, 0.19 eV (57%) in RPBE. An apparent activation energy of sticking is only a rough measure of the saddle's energy from the gas. RPBE has no dispersion term, so can put a state that dispersion binds, as it does a large adsorbed molecule, far too high. The methods' agreement is therefore also counted without it."}, {"for": ["at the two atoms of one dimer (bare Si and bare As)", "at the two atoms of one dimer (bare Si and bare Ga)", "at the two atoms of one dimer (bare Si and bare P)", "at the two atoms of one dimer (bare Si and bare Sb)", "at the two atoms of one dimer (bare Si and bare Si)", "at the two atoms of one dimer (bare Si and bare Sn)"], "about": "Plane-wave PAW DFT on slabs in the DFT code, with no zero-point terms. A learned potential proposed the structures, r²SCAN+rVV10 converged them, and any other method is a single point on those. This sort of step missed our check against measurements. Against 3 measured activation energies of hydrides' and HCl's sticking on Si(001) and Ge(001), with zero-point terms added and the lowest of our mechanisms for each, r²SCAN+rVV10 was off by 0.33 eV on average (98% of their mean size), and too low in each. On the same structures the error was 0.26 eV (77%) in HSE06-D3(BJ), 0.21 eV (62%) in rev-vdW-DF2, 0.19 eV (57%) in RPBE. An apparent activation energy of sticking is only a rough measure of the saddle's energy from the gas. RPBE has no dispersion term, so can put a state that dispersion binds, as it does a large adsorbed molecule, far too high. The methods' agreement is therefore also counted without it. A value “on a cluster” is a hybrid's on the slab, corrected to the named method on a cluster that is cut from it, and so isn't independent of that hybrid's."}], "members": [{"member": "at the two atoms of one dimer (bare Ge and bare Ge)", "r²SCAN+rVV10": -1.77, "HSE06-D3(BJ)": -2.02, "rev-vdW-DF2": -1.55, "RPBE": -0.74, "ωB97M-V": -1.94}, {"member": "at the two atoms of one dimer (bare Si and bare As)", "note": "The program warned of one of its states in HSE06-D3(BJ).", "r²SCAN+rVV10": -0.37, "HSE06-D3(BJ)": -0.63, "rev-vdW-DF2": -0.39, "RPBE": 0.49}, {"member": "at the two atoms of one dimer (bare Si and bare C)", "r²SCAN+rVV10": -2.5, "HSE06-D3(BJ)": -2.84, "rev-vdW-DF2": -2.37, "RPBE": -1.28, "ωB97M-V": -2.82}, {"member": "at the two atoms of one dimer (bare Si and bare Ga)", "note": "The program warned of one of its states in HSE06-D3(BJ).", "r²SCAN+rVV10": -1.38, "HSE06-D3(BJ)": -1.5, "rev-vdW-DF2": -1.45, "RPBE": -0.64}, {"member": "at the two atoms of one dimer (bare Si and bare Ge)", "r²SCAN+rVV10": -2.25, "HSE06-D3(BJ)": -2.48, "rev-vdW-DF2": -2.04, "RPBE": -1.19, "ωB97M-V": -2.44}, {"member": "at the two atoms of one dimer (bare Si and bare P)", "note": "The program warned of one of its states in HSE06-D3(BJ).", "r²SCAN+rVV10": -0.71, "HSE06-D3(BJ)": -1.0, "rev-vdW-DF2": -0.73, "RPBE": 0.26}, {"member": "at the two atoms of one dimer (bare Si and bare Sb)", "note": "Other bonds changed too, so its value isn't this step's."}, {"member": "at the two atoms of one dimer (bare Si and bare Si)", "r²SCAN+rVV10": -2.49, "HSE06-D3(BJ)": -2.73, "rev-vdW-DF2": -2.35, "RPBE": -1.51}, {"member": "at the two atoms of one dimer (bare Si and bare Sn)", "r²SCAN+rVV10": -1.86, "HSE06-D3(BJ)": -2.07, "rev-vdW-DF2": -1.64, "RPBE": -0.98, "ωB97M-V on a cluster": -2.03}], "agreement": {"margin": 0.03, "all methods but RPBE and ωB97M-V on a cluster": {"on_each_member's_sign": {"agree": 8, "disagree": 0}, "on_each_pair's_order": {"agree": 27, "disagree": 0, "too_close_to_tell": 1}}, "all methods": {"on_each_member's_sign": {"agree": 6, "disagree": 2}, "on_each_pair's_order": {"agree": 27, "disagree": 1}}, "HSE06-D3(BJ) against r²SCAN+rVV10": {"on_each_member's_sign": {"agree": 8, "disagree": 0}, "on_each_pair's_order": {"agree": 27, "disagree": 0, "too_close_to_tell": 1}, "mean_difference": -0.242, "mean_absolute_difference_as_percent_of_the_mean_size": 14.6, "mean_absolute_difference_in_changes_between_members_as_percent_of_their_mean_size": 7.7}, "rev-vdW-DF2 against r²SCAN+rVV10": {"on_each_member's_sign": {"agree": 8, "disagree": 0}, "on_each_pair's_order": {"agree": 27, "disagree": 0, "too_close_to_tell": 1}, "mean_difference": 0.101, "mean_absolute_difference_as_percent_of_the_mean_size": 7.7, "mean_absolute_difference_in_changes_between_members_as_percent_of_their_mean_size": 14.8}, "ωB97M-V against r²SCAN+rVV10": {"on_each_member's_sign": {"agree": 3, "disagree": 0}, "on_each_pair's_order": {"agree": 3, "disagree": 0}, "mean_difference": -0.227, "mean_absolute_difference_as_percent_of_the_mean_size": 10.4, "mean_absolute_difference_in_changes_between_members_as_percent_of_their_mean_size": 20.5}, "RPBE against r²SCAN+rVV10": {"on_each_member's_sign": {"agree": 6, "disagree": 2}, "on_each_pair's_order": {"agree": 27, "disagree": 0, "too_close_to_tell": 1}, "mean_difference": 0.968, "mean_absolute_difference_as_percent_of_the_mean_size": 58.1, "mean_absolute_difference_in_changes_between_members_as_percent_of_their_mean_size": 18.2}}}]}